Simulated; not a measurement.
{"reaction": "Ge(NEt2)4 + H2O → Ge(NEt2)3(OH) + HNEt2", "what": "Exchange of NEt2 in tetrakis(diethylamino)germane with H2O, in the gas", "ligands": {"NEt2": "diethylamido", "OH": "hydroxo"}, "about": "Each species is calculated as one uncharged molecule in vacuum, in its lowest form found, whatever its form in a real solid, liquid or vapour. Molecules are chosen to fill series, and some have never been made.", "series": ["Exchange of NEt2 in M(NEt2)4 with H2O, in the gas", "Exchange of X in GeX4 with H2O, in the gas", "Exchange of NEt2 in Ge(NEt2)4 with a co-reactant, in the gas"], "method": {"program": "The DFT code, in Gaussian basis sets, with all electrons and scalar relativity (X2C).", "structures": "Shapes, conformers and spins were searched with the learned potential OrbMol-v2. The lowest few of each spin were then relaxed in PBE0-D3(BJ), which also gave the harmonic vibrations. That used x2c-TZVPPall on C and H, and the energies' basis on other atoms.", "energies": "Single points on those structures, each with a search for lower electronic states, in x2c-TZVPPall (quadruple zeta from K on) with added diffuse functions, and with no counterpoise correction. Open shells are unrestricted, and so is a singlet where that lowers it. Each species has the spin that is lowest in ωB97M-V, which is the main method. ωB97M(2) is a double hybrid.", "thermal_terms": "An ideal gas at 1 bar, of rigid rotors with PBE0-D3(BJ)'s unscaled harmonic vibrations. The entropy of modes under about 100 cm⁻¹ is damped by Grimme's formula. Only one conformer counts, so entropies and free energies of floppy molecules are rough. All the methods share these terms, and the spin–orbit shift.", "charges_and_bond_orders": "Intrinsic charges and spin populations come from the DFT code's own form of intrinsic atomic orbitals, and bond orders are Wiberg–Mayer indices in similar orbitals.", "spin_orbit_coupling": "Only degenerate radicals' first-order lowering is counted, from their PBE0 orbitals, or for a free atom from the DFT code's built-in PBE atom."}, "check_against_measurements": "This reaction counts as unchecked, as the check had too few cases like it. On 30 measured exchange enthalpies (nearly all the mean, per ligand, of replacing all of a centre's halides, methyls or hydrides with HF or water), ωB97M-V is off by a mean of 5 kJ/mol (11%), and passes the marks that were set beforehand.", "check_of_the_search": "Of 139 random reactions that were searched again, with 2.5 times the effort and other random starts, 0 of 263 species and 2 of 32 saddles came out over 4 kJ/mol lower. The largest fall in a barrier was 41 kJ/mol (13%). The reaction enthalpies moved by a mean of 0.1 kJ/mol (0.04%). That leaves out 1 whose repeat hadn't ended.", "products_less_reactants": {"enthalpy_at_298_K_kJ_per_mol": {"ωB97M-V": -24.0, "PBE0-D3(BJ)": -26.8, "r²SCAN-D4": -34.5, "ωB97M(2)": -27.1}, "agreement": "The 4 values agree on its sign. They span 10 kJ/mol, or 44% of ωB97M-V's.", "its_parts_kJ_per_mol": {"ωB97M-V electronic energy": -26.2, "spin–orbit shift": 0.0, "PBE0-D3(BJ) zero-point energy": 5.3, "heating to 298 K": -3.1}, "PBE0-D3(BJ)_entropy_at_298_K_J_per_mol_K": 58, "ωB97M-V_Gibbs_energy_at_1_bar_kJ_per_mol": {"298 K": -41, "500 K": -53, "700 K": -65}, "D3(BJ)_dispersion's_part_of_PBE0's_value_kJ_per_mol": 32.4}, "barrier": {"path": "One step, in the reactant's spin, in which one molecule of the co-reactant binds to the centre, and passes a hydrogen to the leaving ligand's donor atom. No other mechanism was searched, and one may be faster. Any complex of the two reactants isn't calculated here. Where a Lewis acid meets a base such as NH3 or H2O, the barrier from their complex can be higher by 100 kJ/mol or more.", "search": "It's the lowest found in 48 tries with the learned potential OrbMol-v2, refined in PBE0-D3(BJ). Only the potential's own saddle, which lies close by, was followed downhill to both sides.", "check_against_measurements": "This kind of step is unchecked, as the check had no such case. A check on 9 measured activation energies (of β-hydride elimination from alkyls of B, Al and Ga, and of the decay of SiH4, Si2H6 and GeH4) missed its marks, as only 5 gave a saddle in PBE0. With ωB97M-V added for such saddles, 9 of the same cases give one, and ωB97M-V is off by a mean of 10 kJ/mol (6.3%), and most on Si2H6, whose saddle lies under its products. Its changes between like molecules are 83% off, and too few are clear for a verdict.", "from_the_separate_reactants_to_the_saddle_without_tunnelling": {"enthalpy_at_298_K_kJ_per_mol": {"ωB97M-V": 75.8, "PBE0-D3(BJ)": 74.9, "r²SCAN-D4": 62.1, "ωB97M(2)": 76.3}, "agreement": "The 4 values agree on its sign. They span 14 kJ/mol, or 19% of ωB97M-V's.", "its_parts_kJ_per_mol": {"ωB97M-V electronic energy": 76.8, "spin–orbit shift": 0.0, "PBE0-D3(BJ) zero-point energy": 6.8, "heating to 298 K": -7.8}, "PBE0-D3(BJ)_entropy_at_298_K_J_per_mol_K": -181, "ωB97M-V_Gibbs_energy_at_1_bar_kJ_per_mol": {"298 K": 130, "500 K": 164, "700 K": 198}, "D3(BJ)_dispersion's_part_of_PBE0's_value_kJ_per_mol": -15.5}, "saddle_in_PBE0-D3(BJ)": {"imaginary_wavenumber_cm⁻¹": 387, "breaking": [{"bond": "O–H", "length_Å": 1.344, "order": 0.3}, {"bond": "Ge–N", "length_Å": 2.011, "order": 0.55}], "forming": [{"bond": "N–H", "length_Å": 1.146, "order": 0.56}, {"bond": "Ge–O", "length_Å": 2.294, "order": 0.26}], "moving_hydrogen's_intrinsic_charge_e": 0.32, "centre's_intrinsic_charge_e": 1.29, "atoms_Å": "Ge 0.000 0.000 0.000; C 1.680 2.835 -1.748; C 0.355 2.149 -2.012; N 0.439 0.692 -1.836; C 0.015 -0.098 -2.998; C 1.055 -0.075 -4.101; H 2.027 2.637 -0.733; H 1.578 3.914 -1.866; H 2.448 2.483 -2.440; H 0.029 2.357 -3.035; H -0.420 2.545 -1.352; H -0.943 0.276 -3.367; H -0.145 -1.124 -2.663; H 1.240 0.939 -4.461; H 2.000 -0.487 -3.741; H 0.721 -0.673 -4.951; C 3.019 1.253 2.195; C 1.722 0.455 2.215; N 0.657 0.986 1.394; C 0.305 2.373 1.605; C -0.050 2.720 3.044; H 2.887 2.251 2.617; H 3.409 1.383 1.182; H 3.784 0.745 2.786; H 1.387 0.375 3.258; H 1.920 -0.567 1.888; H 1.116 3.045 1.285; H -0.547 2.599 0.963; H 0.801 2.591 3.716; H -0.866 2.100 3.418; H -0.361 3.765 3.107; C 1.070 -3.438 -1.309; C 0.934 -2.789 0.058; N -0.144 -1.814 0.124; C -1.402 -2.399 0.547; C -1.498 -2.639 2.047; H 0.114 -3.839 -1.657; H 1.790 -4.259 -1.281; H 1.427 -2.705 -2.033; H 1.879 -2.317 0.312; H 0.740 -3.561 0.811; H -1.538 -3.349 0.015; H -2.229 -1.764 0.235; H -0.700 -3.295 2.399; H -2.452 -3.105 2.307; H -1.418 -1.696 2.590; C -3.337 1.956 1.436; C -2.459 0.722 1.286; N -1.778 0.606 0.014; C -2.662 0.258 -1.083; C -3.139 1.421 -1.942; H -2.774 2.869 1.231; H -3.729 2.018 2.455; H -4.192 1.928 0.759; H -1.705 0.723 2.074; H -3.089 -0.165 1.470; H -2.185 -0.482 -1.732; H -3.547 -0.254 -0.677; H -3.838 1.068 -2.705; H -3.645 2.179 -1.344; H -2.308 1.909 -2.451; O 2.165 -0.405 -0.641; H 1.486 0.339 -1.531; H 2.820 0.080 -0.141"}}, "rates": {"method": "Transition-state theory for this one path, with no tunnelling or recrossing, for a free precursor molecule in 100 Pa of the co-reactant. It's capped where the step or its reverse would outrun the collisions of hard spheres 5 Å across. Where the two bind by over about 90 kJ/mol, most of the precursor can be held as their complex, and reacts more slowly than this. It's the forward rate alone, in the high-pressure limit, so a small molecule at a reactor's pressure can be far slower, and a surface far faster. The rates aren't checked against measurements, and an error of 10 kJ/mol changes one 8-fold at 300 °C. The methods share their entropies, whose error can be tenfold too, and isn't in the spread.", "200 °C": {"log10_of_the_rate_per_s": {"ωB97M-V": -7.6, "PBE0-D3(BJ)": -7.5, "r²SCAN-D4": -6.1, "ωB97M(2)": -7.7}, "spread_across_methods_in_powers_of_ten": 1.6, "in_ωB97M-V": {"set_by": "the saddle", "ΔH_kJ_per_mol": 75, "log10_of_the_prefactor_of_exp(−ΔH/RT)_per_s": 0.7}}, "300 °C": {"log10_of_the_rate_per_s": {"ωB97M-V": -6.0, "PBE0-D3(BJ)": -5.9, "r²SCAN-D4": -4.8, "ωB97M(2)": -6.1}, "spread_across_methods_in_powers_of_ten": 1.3, "in_ωB97M-V": {"set_by": "the saddle", "ΔH_kJ_per_mol": 76, "log10_of_the_prefactor_of_exp(−ΔH/RT)_per_s": 0.9}}, "400 °C": {"log10_of_the_rate_per_s": {"ωB97M-V": -4.8, "PBE0-D3(BJ)": -4.8, "r²SCAN-D4": -3.8, "ωB97M(2)": -4.9}, "spread_across_methods_in_powers_of_ten": 1.1, "in_ωB97M-V": {"set_by": "the saddle", "ΔH_kJ_per_mol": 76, "log10_of_the_prefactor_of_exp(−ΔH/RT)_per_s": 1.1}}}, "species": [{"species": "Ge(NEt2)4", "name": "tetrakis(diethylamino)germane", "formula": "C16H40GeN4", "spin": "singlet", "starts_relaxed": {"by the learned potential": 56, "by DFT, until clearly higher": 2}, "in_PBE0-D3(BJ)": {"bonds_to_the_centre": [{"ligand": "NEt2", "count": 4, "distances_Å": {"Ge–N": 1.83}, "bond_order": 0.82, "relaxed_force_constant_N_per_m": 334, "ligand's_intrinsic_charge_e": -0.33}], "angles_degrees": {"N–Ge–N": [105, 111, 112, 114]}, "centre's_charge_e": {"intrinsic": 1.3, "Bader": 2.22}, "dipole_moment_D": 0.34, "highest_filled_level_eV": -5.85, "orbital_gap_eV": 5.64, "zero_point_energy_kJ_per_mol": 1464.8, "entropy_at_298_K_J_per_mol_K": 774, "strongest_harmonic_infrared_bands_[cm⁻¹,km/mol]": [[1051, 254], [1246, 144], [2948, 162], [3046, 242], [3121, 301]], "atoms_Å": "Ge 0.000 0.000 0.000; C 2.419 2.347 -1.732; C 0.959 1.934 -1.831; N 0.712 0.522 -1.603; C 0.476 -0.271 -2.791; C 1.712 -0.493 -3.647; H 2.802 2.162 -0.728; H 2.533 3.413 -1.948; H 3.039 1.787 -2.433; H 0.572 2.201 -2.823; H 0.378 2.537 -1.125; H -0.305 0.195 -3.415; H 0.081 -1.239 -2.477; H 2.099 0.446 -4.045; H 2.506 -0.965 -3.063; H 1.477 -1.140 -4.496; C 3.294 0.525 1.554; C 1.921 0.140 2.085; N 0.796 0.787 1.444; C 0.645 2.210 1.670; C 0.398 2.578 3.124; H 3.480 1.597 1.653; H 3.390 0.263 0.499; H 4.078 0.003 2.108; H 1.884 0.337 3.163; H 1.788 -0.938 1.982; H 1.513 2.779 1.303; H -0.209 2.548 1.078; H 1.252 2.339 3.760; H -0.473 2.049 3.516; H 0.216 3.651 3.213; C 1.370 -3.615 -1.214; C 1.451 -2.437 -0.255; N 0.172 -1.817 0.022; C -0.782 -2.595 0.784; C -0.453 -2.759 2.262; H 0.771 -4.431 -0.806; H 2.369 -4.010 -1.410; H 0.928 -3.315 -2.165; H 2.104 -1.674 -0.688; H 1.949 -2.770 0.668; H -0.890 -3.583 0.324; H -1.759 -2.115 0.687; H 0.513 -3.247 2.408; H -1.210 -3.370 2.760; H -0.419 -1.787 2.759; C -3.240 1.831 1.595; C -2.429 0.562 1.389; N -1.754 0.488 0.113; C -2.595 0.305 -1.054; C -2.811 1.567 -1.875; H -2.610 2.715 1.490; H -3.686 1.841 2.593; H -4.053 1.908 0.870; H -1.671 0.490 2.172; H -3.096 -0.306 1.523; H -2.169 -0.467 -1.706; H -3.565 -0.093 -0.728; H -3.458 1.367 -2.733; H -3.267 2.355 -1.276; H -1.858 1.943 -2.249"}}, {"species": "H2O", "name": "water", "formula": "H2O", "smiles": "O", "spin": "singlet"}, {"species": "Ge(NEt2)3(OH)", "name": "tris(diethylamino)(hydroxy)germane", "formula": "C12H31GeN3O", "spin": "singlet", "starts_relaxed": {"by the learned potential": 60, "by DFT, until clearly higher": 2}, "in_PBE0-D3(BJ)": {"bonds_to_the_centre": [{"ligand": "NEt2", "count": 2, "distances_Å": {"Ge–N": 1.821}, "bond_order": 0.84, "relaxed_force_constant_N_per_m": 340, "ligand's_intrinsic_charge_e": -0.32}, {"ligand": "NEt2", "count": 1, "distances_Å": {"Ge–N": 1.806}, "bond_order": 0.84, "relaxed_force_constant_N_per_m": 380, "ligand's_intrinsic_charge_e": -0.31}, {"ligand": "OH", "count": 1, "distances_Å": {"Ge–O": 1.784}, "bond_order": 0.75, "relaxed_force_constant_N_per_m": 357, "ligand's_intrinsic_charge_e": -0.45}], "angles_degrees": {"N–Ge–N": [106, 112, 115], "N–Ge–O": [102, 108, 114]}, "centre's_charge_e": {"intrinsic": 1.38, "Bader": 2.28}, "dipole_moment_D": 1.4, "highest_filled_level_eV": -5.94, "orbital_gap_eV": 5.66, "zero_point_energy_kJ_per_mol": 1134.2, "entropy_at_298_K_J_per_mol_K": 687, "strongest_harmonic_infrared_bands_[cm⁻¹,km/mol]": [[1049, 205], [2975, 115], [3046, 167], [3118, 170], [3126, 178]], "atoms_Å": "Ge 0.000 0.000 0.000; C 3.863 1.007 0.815; C 2.476 1.329 0.285; N 1.792 0.179 -0.269; C 2.411 -0.466 -1.409; C 2.626 0.426 -2.623; H 3.818 0.205 1.555; H 4.541 0.692 0.019; H 4.300 1.888 1.288; H 1.864 1.710 1.106; H 2.554 2.149 -0.444; H 3.375 -0.897 -1.111; H 1.779 -1.311 -1.692; H 1.683 0.851 -2.976; H 3.300 1.256 -2.404; H 3.064 -0.147 -3.443; C -2.597 -2.339 0.801; C -1.753 -2.142 -0.450; N -0.371 -1.765 -0.210; C 0.483 -2.765 0.401; C 0.761 -3.956 -0.502; H -3.615 -2.633 0.532; H -2.652 -1.414 1.377; H -2.191 -3.120 1.447; H -1.775 -3.055 -1.056; H -2.205 -1.362 -1.067; H 0.065 -3.131 1.351; H 1.430 -2.283 0.656; H 1.207 -3.632 -1.444; H -0.150 -4.511 -0.736; H 1.450 -4.649 -0.015; C 0.956 0.179 3.512; C -0.372 -0.040 2.800; N -0.526 0.710 1.575; C -0.931 2.095 1.699; C -2.428 2.261 1.904; H 1.784 -0.162 2.888; H 1.116 1.235 3.738; H 0.989 -0.373 4.455; H -1.197 0.211 3.478; H -0.489 -1.104 2.578; H -0.639 2.632 0.794; H -0.387 2.570 2.527; H -2.771 1.721 2.789; H -2.690 3.314 2.033; H -2.966 1.873 1.038; O -0.990 0.915 -1.168; H -0.587 0.928 -2.037"}}, {"species": "HNEt2", "name": "diethylamine", "formula": "C4H11N", "smiles": "CCNCC", "spin": "singlet"}], "run_times": ["search over shapes, conformers and spins, with the learned potential OrbMol-v2, 4 runs (3 to 61 atoms): 13 to 1,670 s each on 4 vCPUs (AMD EPYC).", "PBE0-D3(BJ) relaxations and vibrations, in the DFT code (61 atoms): 993 s on 32 vCPUs (AMD EPYC).", "single points in four functionals, with PBE0's charges and bond orders, in the DFT code, 2 runs (61 to 64 atoms): 425 to 583 s each on 32 vCPUs (AMD EPYC).", "PBE0-D3(BJ) relaxations and vibrations, in the DFT code, 2 runs (3 to 16 atoms): 7 to 40 s each on 4 vCPUs (AMD EPYC).", "single points in four functionals, with PBE0's charges and bond orders, in the DFT code, 2 runs (3 to 16 atoms): 13 to 66 s each on 4 vCPUs (AMD EPYC).", "PBE0-D3(BJ) relaxations and vibrations, in the DFT code (48 atoms): 1,069 s on 16 vCPUs (AMD EPYC).", "single points in four functionals, with PBE0's charges and bond orders, in the DFT code (48 atoms): 440 s on 16 vCPUs (AMD EPYC).", "search for the saddle point, with the learned potential OrbMol-v2 (64 atoms): 5,177 s on 4 vCPUs (AMD EPYC).", "PBE0-D3(BJ) saddle search and vibrations, in the DFT code (64 atoms): 877 s on 32 vCPUs (AMD EPYC)."]}